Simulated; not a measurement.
{"formula": "Cr2ZrTaO8", "space_group": "Cmmm", "property": "relaxed structure and formation energy", "method": {"name": "r²SCAN+U (U = 1 eV on Cr)", "program": "dft", "known_error": "On oxides and halides with a U in our tests, it missed measured formation enthalpies by 0.03 eV per atom and volumes by 1% on average. Its competing phases and elements may have used one too. Put on one zero, their energies agreed within 0.13 meV per atom in nine of ten, but about one magnetic run in fifty ended in another state."}, "notes": ["A learned potential took the relaxation's first steps, and DFT finished it. No distortion of lower symmetry was looked for, except any that an order of spins or orbitals brings, so the crystal may be unstable against one.", "The values with spin–orbit coupling rest on a further run, with no atom moved and the spins started along c. All the others leave it out.", "The hull is built from a list of measured and predicted phases of these elements, in the same method. Most of those were relaxed by a learned potential and then loosely by DFT, which in a few left the potential's cell as it was.", "The energies of the metals with a U, and of O₂, F₂ and Cl₂, each have a shift that is fitted to measured formation enthalpies.", "The states at the Fermi level are averaged over about 0.1 eV.", "A label such as O1 counts that element's sites, in the structure's order.", "Our list of phases has no other structure of this formula, so none was compared.", "r²SCAN+U can choose the wrong magnetic order, or give one to a crystal that really has none."], "caution": "Some of these results are doubtful; see the notes after them.", "structure": {"cell": {"a": 6.554, "b": 6.544, "c": 6.169}, "sites": [["Cr", "4k", 0, 0, 0.2503], ["Zr", "2b", 0.5, 0, 0], ["Ta", "2c", 0.5, 0, 0.5], ["O", "4g", 0.1835, 0, 0], ["O", "4h", 0.1935, 0, 0.5], ["O", "8n", 0, 0.2989, 0.2623]], "relaxed_in": "r²SCAN+U (U = 1 eV on Cr)", "before_relaxation": {"source": "a calculated one from the Alexandria database", "space_group": "Cmmm", "cell": {"a": 6.659, "b": 6.659, "c": 6.253}, "sites": [["Cr", "4k", 0, 0, 0.2511], ["Zr", "2b", 0.5, 0, 0], ["Ta", "2c", 0.5, 0, 0.5], ["O", "4g", 0.1847, 0, 0], ["O", "4h", 0.195, 0, 0.5], ["O", "8n", 0, 0.3009, 0.2632]]}}, "values": {"formation_energy_eV_per_atom": -2.846, "energy_above_hull_meV_per_atom": 71, "band_gap_eV": 0.0, "states_at_fermi_level_per_eV_per_atom": 0.26, "unenhanced_sommerfeld_coefficient_mJ_per_K2_per_mol_of_atoms": 0.6, "density_g_per_cm3": 6.33, "volume_Å3_per_atom": 11.03, "magnetic_order": "ferromagnetic", "kind_of_order_is_decided_in_this_method": true, "net_moment_μB_per_formula_unit": 5.0, "formation_energy_with_spin_orbit_eV_per_atom": -2.845, "band_gap_with_spin_orbit_eV": 0.0, "states_at_fermi_level_with_spin_orbit_per_eV_per_atom": 0.26, "dimensions_of_bonding": 3, "is_polar": false, "nearest_neighbours_Å": {"Cr–O": 1.96, "Ta–O": 1.97, "Zr–O": 2.07}, "neighbours": {"Cr": "6 O (4 at 1.96 and 2 at 1.99 Å) [CrO₆ octahedron, angles 76 to 103°]", "Zr": "6 O (2 at 2.07 and 4 at 2.09 Å) [ZrO₆ octahedron, angles 78 to 102°]", "Ta": "6 O (4 at 1.97 and 2 at 2.01 Å) [TaO₆ octahedron, angles 84 to 96°]", "O1": "2 Cr at 1.96 Å and 1 Zr at 2.07 Å", "O2": "2 Cr at 1.99 Å and 1 Ta at 2.01 Å", "O3": "1 Cr at 1.96 Å, 1 Ta at 1.97 Å and 1 Zr at 2.09 Å"}, "shortest_distances_of_other_pairs_Å": {"Cr–Cr": 3.08, "Zr–Ta": 3.08, "Cr–Ta": 3.62, "Cr–Zr": 3.62}, "lowest_mixture_of_other_formulas": [{"formula": "CrTaO4", "space_group": "I4_1md", "share_of_atoms": 0.5, "formation_energy_eV_per_atom": -2.875, "structure_is_from": "the Materials Project"}, {"formula": "CrO2", "space_group": "P4_2/mnm", "share_of_atoms": 0.25, "formation_energy_eV_per_atom": -2.077, "structure_is_from": "the Materials Project"}, {"formula": "ZrO2", "space_group": "P2_1/c", "share_of_atoms": 0.25, "formation_energy_eV_per_atom": -3.841, "structure_is_from": "the Materials Project"}], "energy_above_that_mixture_meV_per_atom": 71}, "notes_on_the_results": {"notes": ["Through its 6 O, Cr shares edges with 2 Cr, and corners with 4 Zr and 4 Ta. Through its 6 O, Zr shares edges with 2 Ta, and corners with 8 Cr. Through its 6 O, Ta shares edges with 2 Zr, and corners with 8 Cr.", "The formation energy is relative to Cr's fitted energy, ω-Zr (not its usual form), bcc Ta and O₂'s fitted energy.", "Occupations of the d shells' natural orbitals, out of 1 for each spin, with U = 1 eV on Cr: Cr, majority 0.98, 0.90, 0.83, 0.34 × 2 and minority 0.27, 0.25, 0.11, 0.10, 0.08.", "The electrons with a U may settle in several states, and this is the lowest that a search found in this cell.", "Its Fermi level lies about 0.6 eV below a gap of about 1.0 eV, with 1 hole between them for every 12 atoms.", "The crystal comes out as a metal with its U, which suits insulators: a U favours moments, and an order of charges or orbitals that would open a gap can be missed."]}, "run_times": {"relaxation_and_ground_state": ["The learned potential PET-OMat, first guess at the structure, which DFT may not use (12 atoms): 16 s on 4 vCPUs (AMD EPYC).", "r²SCAN+U single point, 18 runs (12 atoms): from 8 s (36 k-points, spin-polarised, light settings) to 39 s (192 k-points, spin-polarised, light settings) on 4 vCPUs (AMD EPYC), summing to 5.0 min.", "r²SCAN+U single point, 15 runs (spin-polarised): from 9 s (24 atoms, 5×5×5 k-mesh, light settings) to 2.1 min (48 atoms, 160 k-points) on 16 vCPUs, summing to 6.8 min.", "r²SCAN+U search for the lowest filling of the orbitals, 2 runs (12 atoms, 32 k-points, spin-polarised, light settings): 11 s each on 4 vCPUs (AMD EPYC).", "r²SCAN+U relaxation, 3 runs (spin-polarised, 6 steps): from 16 s (12 atoms, 256 k-points) to 44 s (24 atoms, 144 k-points) on 16 vCPUs (AMD EPYC), summing to 89 s.", "r²SCAN+U single point with band energies, 2 runs (12 atoms, 640 k-points, spin-polarised): 13 s (bands at 10 k-points) and 25 s (bands at 260 k-points) on 16 vCPUs (AMD EPYC).", "r²SCAN+U single point with density of states (12 atoms, 245 k-points, 1,960-point k-mesh for the density of states, spin-polarised): 15 s on 16 vCPUs (AMD EPYC).", "r²SCAN+U+SOC single point with density of states (12 atoms, 245 k-points, 1,960-point k-mesh for the density of states): 2.5 min on 16 vCPUs (AMD EPYC).", "Together these used 3.5 vCPU-hours."]}}